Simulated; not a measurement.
{"formula": "Ta6CrFe5", "space_group": "Cmmm", "property": "magnetic ground state among collinear orders", "method": {"name": "r²SCAN", "program": "dft", "known_error": "On metals of V to Ni other than oxides and halides in our tests, it told rightly whether a magnet has a net moment or is an antiferromagnet in 82 of 96, made strong magnets' net moments 14% too large on average, and gave moments to 13 of 22 that have no magnetic order. Its competing phases and elements may have used any of our builds. Put on one zero, their energies agreed within 0.13 meV per atom in nine of ten, but about one magnetic run in fifty ended in another state."}, "notes": ["The moments are spins alone, and a site's is that within a sphere whose radius is about 0.4 of its atom's shortest bond.", "A label such as Ta1 counts that element's sites, in the structure's order.", "The values with spin–orbit coupling rest on a further run, with no atom moved and the spins started along c. All the others leave it out.", "The polarisation is averaged over about 0.1 eV.", "Moments that are too large can reverse the polarisation's sign, as they do in iron.", "r²SCAN puts the magnetic metals Cr, Fe and Co too low in energy beside many of their compounds, so one that has been made can seem unstable, most of all where that element is among its competing phases.", "In our tests r²SCAN made most magnetic metals' net moments too large, a few by over half. A weak moment can be several times too large, and even a large one may not be real."], "caution": "Some of these results are doubtful; see the notes after them.", "structure": {"cell": {"a": 4.336, "b": 12.979, "c": 6.116}, "sites": [["Ta", "4k", 0, 0, 0.25], ["Ta", "8n", 0, 0.3335, 0.2501], ["Cr", "2b", 0.5, 0, 0], ["Fe", "2c", 0.5, 0, 0.5], ["Fe", "4i", 0, 0.1673, 0], ["Fe", "4j", 0, 0.1672, 0.5]], "relaxed_in": "r²SCAN", "starting_structure": "a calculated one from the Alexandria database"}, "values": {"magnetic_order": "ferromagnetic", "kind_of_order_is_decided_in_this_method": true, "net_moment_μB_per_formula_unit": 4.07, "magnetisation_T": 0.28, "site_moments_μB": {"Ta1": -0.22, "Ta2": -0.27, "Cr": -0.12, "Fe1": 1.4, "Fe2": 1.45, "Fe3": 1.48}, "spin_polarisation_at_fermi_level_percent": 62, "with_spin_orbit": {"sizes_of_spin_moments_μB": {"Ta": 0.25, "Fe": 1.45}, "net_spin_moment_μB_per_formula_unit": 4.09}, "without_it_on_the_same_k_points": {"sizes_of_spin_moments_μB": {"Ta": 0.26, "Fe": 1.44}, "net_spin_moment_μB_per_formula_unit": 3.9}, "list_of_orders": [{"order": "parallel spins", "energy_meV_per_magnetic_atom": 0}, {"order": "spins opposed in none of the Fe2–Fe2 pairs at 3.05 Å, all of the Fe2–Fe3 pairs at 3.06 Å and none of the Fe1–Fe3 pairs at 4.32 Å", "energy_meV_per_magnetic_atom": 9.1}, {"order": "spins opposed in half of the Fe2–Fe2 pairs at 3.05 Å, none of the Fe2–Fe3 pairs at 3.06 Å and all of the Fe1–Fe3 pairs at 4.32 Å", "energy_meV_per_magnetic_atom": 9.7}, {"order": "spins opposed in all of the Fe2–Fe2 pairs at 3.05 Å, none of the Fe2–Fe3 pairs at 3.06 Å and all of the Fe1–Fe3 pairs at 4.32 Å", "energy_meV_per_magnetic_atom": 34}]}, "ground_state": {"method": "r²SCAN", "program": "dft", "energy_above_hull_meV_per_atom": 55}, "notes_on_the_results": {"notes": ["By their coarse meshes of k-points, the list's energies can be several meV off.", "The opposed moments on Ta are too small to count in the order's name, and over 0.5 μB they would make it ferrimagnetic.", "This is the lowest state found from 40 collinear starts. The list's distances and energies, per Fe, are from rougher runs with fewer k-points, on the structure relaxed from parallel spins. With the two compared states relaxed and with the full k-points, the best other state lies 5.0 meV per Fe higher. The list leaves out further states, from +24 up."]}}